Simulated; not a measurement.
{"series": "The size of W on a site of Ta in metals", "what_changes": "the host", "about": "These values are gathered from the members' own records, and the series may have further members that aren't given here. A pair of members is compared in the methods that have both. The methods disagree on it if two put it in opposite orders, each by more than any stated margin, and it's otherwise too close to tell if one is within that margin. Signs are counted likewise. A percentage is null where the mean size is within the margin. Agreement between methods doesn't show that they're right.", "quantities": [{"quantity": "the relaxation volume, in Å³", "methods_and_checks": ["Plane-wave PAW DFT, from supercells' stresses, with each method on its own lattice. On about 4×4×4 k-points the main method (PBEsol, or RPBE in Fe, Co and Ni) missed 63 measured volumes of solutes and vacancies in elemental metals by just over 25% of their mean size on average, with every clear sign right, which narrowly fails a mark that was set beforehand. It was worst in iron and for both vacancies that were checked, whose contractions came out about twice the measured ones. No compound was checked. The series' departures from straight lines depend on the k-mesh, and are unsure."], "members": [{"member": "WC-type TaN", "PBEsol": -1.6, "r²SCAN": -1.6, "RPBE": -1.7}, {"member": "rock-salt TaC", "PBEsol": -1.5, "r²SCAN": -1.5, "RPBE": -1.6}], "agreement": {"margin": 0.7, "all methods": {"on_each_member's_sign": {"agree": 2, "disagree": 0}, "on_each_pair's_order": {"agree": 0, "disagree": 0, "too_close_to_tell": 1}}, "r²SCAN against PBEsol": {"on_each_member's_sign": {"agree": 2, "disagree": 0}, "on_each_pair's_order": {"agree": 0, "disagree": 0, "too_close_to_tell": 1}, "mean_difference": 0.0, "mean_absolute_difference_as_percent_of_the_mean_size": 0.0, "mean_absolute_difference_in_changes_between_members_as_percent_of_their_mean_size": null}, "RPBE against PBEsol": {"on_each_member's_sign": {"agree": 2, "disagree": 0}, "on_each_pair's_order": {"agree": 0, "disagree": 0, "too_close_to_tell": 1}, "mean_difference": -0.1, "mean_absolute_difference_as_percent_of_the_mean_size": 6.5, "mean_absolute_difference_in_changes_between_members_as_percent_of_their_mean_size": null}}}]}